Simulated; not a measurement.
{"formula": "Sr3MgPtO6", "space_group": "R-3c", "property": "point defect", "of": {"defect": "Mg vacancy"}, "method": {"name": "HSE06 supercell at one k-point, with the atoms held where r²SCAN left them after a search in PBEsol, and corrected for its size", "program": "VASP 6.6.1, with our DFT code for the band gap and the permittivities, and pydefect 0.10.1 for the correction"}, "notes": ["Charges from +2 to −2 were calculated, in a supercell of 66 atoms whose images lie 9.6 Å apart. There, at one mean-value k-point, away from Γ, VASP relaxed 29 defect structures with PBEsol, and then, with r²SCAN, the best at each charge that the defect held. A relaxation stops, often at its first step in the second functional, once it is predicted to gain under 4 meV more in the first or 8 meV in the second, and that gain is counted. One that runs out of steps may have up to 50 meV left. The size correction (after Kumagai and Oba) uses a static permittivity of 11.6 to 11.9 by axis.", "At a charge of 0 or above, the vacancy's holes can bond the anions around it in many ways. So further starting structures brought those anions together, or moved one towards the empty site. The most promising new structures, if any, were also relaxed in r²SCAN, and count where it finds them clearly lower. A still lower one isn't ruled out.", "Each charge's spin was chosen at a k-point that splits degenerate levels, and in PBEsol unless another came close there, so a higher one may be the true one.", "In such a compound of Pt, HSE06's gap may be too wide as well as too narrow, and the levels' depths err with it.", "The remaining notes are on the crystal's structure and ground state.", "In our tests on compounds of Rh, Ir, Pd, Pt or Au with oxygen or a halogen, the gap in r²SCAN was typically 30 to 50% narrower than HSE06's, which may itself be too wide."], "caution": "Some of these results are doubtful; see the notes after them.", "values": {"host_band_gap_eV": 4.49, "stable_charges": [0, -1, -2], "transition_levels": [{"charges": "0/-1", "above_valence_band_eV": 0.67, "below_conduction_band_eV": 3.82}, {"charges": "-1/-2", "above_valence_band_eV": 1.15, "below_conduction_band_eV": 3.34}]}, "structure": {"cell": {"a": 9.637, "c": 11.114}, "sites": [["Sr", "18e", 0.3655, 0, 0.25], ["Mg", "6a", 0, 0, 0.25], ["Pt", "6b", 0, 0, 0], ["O", "36f", 0.0211, 0.1724, 0.3841]], "relaxed_in": "r²SCAN", "starting_structure": "a measured one from the Crystallography Open Database"}, "ground_state": {"method": "r²SCAN", "program": "our DFT code", "energy_above_hull_meV_per_atom": 0, "magnetic_order": "none"}, "notes_on_the_results": {"notes": ["VASP then ran HSE06 on five of the defect's structures and on the perfect cell, with the atoms held. Those are the states that were stable in r²SCAN or might become so, and the hybrid hasn't tested any other charge. The valence-band top is the perfect cell's highest level, moved by r²SCAN's step from its k-point to the true top, and the gap of 4.5 eV is HSE06's by our DFT code. These values leave out spin–orbit coupling, which narrows the ground state's gap by 0.07 eV.", "As the Fermi level rises through the gap, the defect's charge goes from 0 to −1, then −2. (0/−1) lies 0.67 eV above the valence-band top and 3.82 eV below the conduction-band bottom. (−1/−2) lies 1.15 eV above the valence-band top and 3.34 eV below the conduction-band bottom. No positive state was found to be stable in the gap.", "Counting from the valence-band top, the study from r²SCAN's energies, in the same gap, has (0/−1) at 1.04 eV; (−1/−2) at 1.57 eV.", "At a charge of −2, its 6 nearest O (at first 2.16 Å away) move about 0.25 Å outwards. At a charge of −1, with one unpaired electron and 68% of the atoms' spin on one Pt and one O, its 6 nearest O (at first 2.16 Å away) move about 0.2 Å outwards. At a charge of 0, with two unpaired electrons and 56% of the atoms' spin on two Pt and one O, its 6 nearest O (at first 2.16 Å away) move about 0.2 Å outwards.", "In HSE06 some of the charge is in a band at a charge of +1, so that state is left out.", "At a charge of 0, HSE06 leaves a force of 0.7 eV/Å, net of any in the perfect cell, on an atom, so that state might gain up to some tenths of an eV by relaxing.", "These further numbers aren't settled. A state at a charge of +1 isn't counted, since some of the charge is in a band. If it is counted, then by HSE06's own states, at +1, 0, −1 and −2, (+1/0) lies 0.07 eV above the valence-band top. The energy of so spread a hole depends on the cell. At its one k-point, the perfect crystal's highest filled level lies 0.15 eV below the valence-band top, and the hole gains up to 0.15 eV by exchange with itself."], "on_the_method": {"known_error": "This sort of defect wasn't checked systematically, but donors' levels deeper than 0.1 eV were 0.3 eV from measured ones on average, and anion vacancies' 0.5 eV."}}, "run_times": {"this_property": ["Our DFT code, r²SCAN single point (22 atoms, 32 k-points): 12 s on 4 vCPUs (AMD EPYC).", "Our DFT code, HSE06 single point with band energies (22 atoms, 3×3×3 k-mesh, bands at 3 k-points): 65 s on 16 vCPUs (AMD EPYC).", "Our DFT code, r²SCAN single point with band energies (22 atoms, 80 k-points, bands at 4 k-points): 21 s on 4 vCPUs (AMD EPYC).", "Our DFT code, r²SCAN DFPT Γ-point phonons, permittivity and Born charges with their ground state (22 atoms, 32 k-points, further k-points of its own for the field's response): 38 s on 16 vCPUs (AMD EPYC).", "pydefect, finite-size charge corrections, 38 runs: 2 to 5 s each on 4 vCPUs, summing to 92 s.", "Its runs, timed or not, include those on the perfect crystal, and the semilocal search for the defect's structures."]}}